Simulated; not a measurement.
{"material": "amorphous Si₆₂B₃₈ oxynitride with 30% N", "nominal_atomic_percent": {"B": 14.76, "N": 18.34, "O": 42.8, "Si": 24.09}, "how_its_cells_were_made": "The learned potential PET-MAD-S 1.6 cooled 6 melts of about 102 atoms (starting temperature 4200 to 4400 K) at 110 to 120 K/ps, with its pressure corrected to DFT's, to 45% of their starting temperature, and then to 300 K in a few ps. VASP, in r²SCAN+rVV10 without spin, then relaxed each glass's atoms and volume at 0 K. Springs kept the hot anions from pairing. So fast a quench leaves more disorder than a real glass has, and the composition may really crystallise or unmix.", "caution": "Some of these results are doubtful; see the notes after them.", "cell": "Number 5 of 6. One cell's values scatter about the glass's.", "atoms_in_the_cell": {"B": 14, "N": 18, "O": 42, "Si": 24}, "structure": {"method": "A learned potential's quench, last relaxed in r²SCAN+rVV10 by our DFT code.", "cubic_cell_side_angstrom": 10.791, "positions_angstrom": {"B": [[3.72, 2.96, 5.0], [4.28, 7.58, 3.34], [7.07, 8.85, 0.97], [7.84, 9.21, 4.24], [9.34, 10.33, 7.28], [6.92, 8.42, 6.36], [8.49, 3.14, 10.23], [9.02, 0.52, 3.14], [10.03, 1.78, 1.08], [0.88, 4.46, 1.6], [2.52, 4.94, 4.47], [5.76, 10.34, 5.17], [1.44, 5.76, 10.41], [8.87, 7.3, 5.29]], "N": [[5.05, 5.08, 9.71], [6.74, 4.8, 1.63], [6.73, 9.22, 5.17], [8.07, 7.5, 6.46], [9.76, 0.67, 1.96], [1.89, 3.39, 1.58], [8.09, 10.21, 3.26], [4.14, 2.76, 3.61], [7.04, 3.19, 10.51], [3.21, 8.28, 3.35], [9.49, 7.7, 8.98], [9.11, 2.86, 0.8], [1.41, 5.73, 4.89], [8.83, 3.0, 6.32], [6.62, 4.34, 7.25], [0.46, 1.34, 0.37], [6.7, 1.87, 2.3], [5.68, 0.39, 4.01]], "O": [[9.19, 5.48, 7.62], [8.96, 10.26, 8.59], [6.21, 9.82, 1.48], [2.93, 4.01, 5.35], [7.73, 9.14, 10.61], [9.85, 6.23, 5.0], [10.3, 9.51, 0.05], [8.75, 8.15, 4.26], [0.16, 4.94, 2.7], [7.23, 7.61, 1.58], [0.49, 7.04, 6.96], [3.42, 8.57, 7.33], [0.58, 5.08, 0.42], [4.58, 1.44, 8.53], [2.97, 10.45, 9.29], [8.68, 0.35, 6.41], [3.02, 5.07, 3.18], [1.14, 9.71, 4.53], [9.03, 1.55, 4.06], [10.42, 9.66, 6.75], [5.42, 6.89, 3.39], [4.46, 3.72, 1.08], [5.01, 10.58, 6.31], [1.22, 8.75, 8.79], [1.99, 10.61, 6.91], [4.46, 7.77, 9.51], [0.97, 6.15, 9.21], [7.04, 6.45, 8.84], [6.57, 3.06, 4.75], [4.9, 6.67, 1.03], [0.56, 7.62, 3.03], [6.11, 8.56, 7.46], [6.56, 1.7, 6.93], [3.3, 1.28, 0.43], [4.12, 2.17, 6.01], [0.22, 1.21, 5.67], [0.27, 4.21, 6.98], [4.8, 6.32, 7.38], [2.69, 6.08, 0.01], [1.32, 9.83, 1.94], [9.23, 3.29, 9.09], [2.25, 2.44, 9.47]], "Si": [[0.36, 5.64, 6.22], [6.65, 0.12, 2.61], [9.51, 3.9, 7.59], [1.91, 2.21, 0.31], [4.21, 6.43, 10.39], [0.33, 7.45, 8.52], [8.37, 6.79, 8.03], [5.73, 2.11, 3.74], [9.12, 9.16, 9.79], [6.19, 6.41, 1.95], [5.89, 5.39, 8.21], [9.41, 1.58, 5.62], [2.41, 9.57, 8.08], [3.36, 1.2, 9.56], [0.16, 10.57, 1.09], [7.5, 3.14, 1.43], [4.72, 7.84, 7.9], [3.44, 3.7, 2.34], [5.75, 4.21, 0.18], [0.31, 6.2, 3.7], [7.07, 3.12, 6.33], [0.77, 10.49, 5.89], [5.03, 1.26, 6.99], [1.65, 8.87, 3.22]]}}, "density": {"method": "The volume that VASP's r²SCAN+rVV10 gave after the learned potential's quench.", "known_error": "It was 4% from the measured density (root mean square) in 45 oxide glasses and dense films.", "g_per_cm3": 2.31}, "thermal_conductivity": {"method": "Calculated by the harmonic theory of Allen and Feldman, in r²SCAN+rVV10 without spin, by our plane-wave PAW DFT code. That relaxed the cell's atoms again at its volume, to 0.003 eV/Å, and found its force constants by perturbation theory, at 500 eV and Γ. They were interpolated to 4×4×4 wavevectors, with the long-ranged forces of the Born charges. A mode's diffusivity sums its couplings to the others by the heat flux, and we gave that sum's delta function a Gaussian's standard deviation of 1.9 meV, which is four spacings of the lower half of the modes. The modes have Bose–Einstein statistics, and the structure is frozen at every temperature. Anharmonicity, the long free paths of sound waves, any electrons' heat and a film's interfaces are left out.", "known_error": "It usually reads low, and it failed its check on films. For about 55 bulk oxide glasses at room temperature, it gave a median 0.8 of the measured value, and 0.65 to 1.1 for eight in ten. About a quarter of those were measured as diffusivities, which we multiplied by our own heat capacities. For 19 oxide and nitride films the median was 0.8 too, but that range was 0.5 to 1.6, and it predicted the changes between one laboratory's films no better than assuming none. In–Zn and In–Ga–Zn oxides read 0.45 to 0.75, and no oxide of Hf or Zr could be checked. Other temperatures are nearly unchecked, and the cold values can be much lower still, as Si₃N₄'s was at 100 K.", "at_300_k_w_per_m_k": 0.944, "along_x_y_and_z_at_300_k_w_per_m_k": [0.858, 0.92, 1.05], "by_temperature_w_per_m_k": {"100 K": 0.428, "150 K": 0.616, "200 K": 0.755, "250 K": 0.861, "300 K": 0.944, "400 K": 1.06, "500 K": 1.14, "600 K": 1.19}}, "dielectric_response": {"method": "Perturbation theory in r²SCAN+rVV10 by our DFT code, on a shifted 2×2×2 mesh, with the ions' part from the harmonic modes at Γ. One soft mode can dominate that part in a cell.", "known_error": "These weren't themselves checked against measurements. In 356 oxide cells both constants were a median 2% above those of a method in VASP, whose static constant erred by about 25% against measured oxides. That one was 1.6 to 1.8 times too high for five of nine films with much La or Zr, and only 0.4 to 0.6 of the four highest measured constants, those of Nb₂O₅, SrTa₂O₆, LaLuO₃ and a bismuth borate.", "electronic_dielectric_constant": 2.61, "static_dielectric_constant": 4.78, "mean_born_charges_e": {"B": 2.14, "N": -2.01, "O": -1.69, "Si": 3.21}}, "notes_on_the_results": {"caution": ["In this cell, as last relaxed in r²SCAN+rVV10 by our DFT code, boron has only two neighbours within 2 Å at 1 of 14 sites. The learned potential's fast quench often leaves such atoms, which a real glass needn't have. In r²SCAN+rVV10, cells with them typically have a harmonic mode at 1,800 to 2,100 cm⁻¹, which cells without them lack."]}, "run_times": ["r²SCAN+rVV10 relaxation, perturbation theory with a field and Allen–Feldman sums in our DFT code (98 atoms): 324 s on 16 vCPUs (AMD EPYC)."]}